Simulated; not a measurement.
{"formula": "LuNiGa4", "space_group": "Cmcm", "property": "surface energy and work function", "of": {"face": "(1 0 0)", "termination": "LuNiGa4, with LuNiGa4 at 2.00 Å beneath it as cut"}, "method": {"name": "r²SCAN on a slab", "program": "dft", "known_error": "In our r²SCAN tests, work functions were 0.2 eV too low on average and up to 0.7 (37 faces of 16 crystals), and five elements' mean surface energies within 21% of measurement; compounds' are untested."}, "notes": ["The slab has no spin, so any moment that Ni would take up at the face is left out.", "The surface stress is rough: in our test on one face of a metal, it went from 0.8 to 1.9 N/m with the mesh and the thickness.", "The cut breaks 20.5 Ga–Ga (2.78 to 2.95 Å), 16.4 Lu–Ga (2.96 to 3.16 Å), 8.2 Ni–Ga (2.46 Å) and 4.1 Lu–Ni (3.04 Å) bonds per nm², for the two new faces together.", "The slab is bare and stoichiometric. A learned potential (PET-OMat) chose its cut and starting positions, from which r²SCAN relaxed it. A reconstruction may have been missed, and no other thickness was tried."], "structure": {"cell": {"a": 4.008, "b": 14.889, "c": 6.552}, "sites": [["Lu", "4c", 0, 0.378, 0.25], ["Ni", "4c", 0, 0.7249, 0.25], ["Ga", "4a", 0, 0, 0], ["Ga", "4c", 0, 0.5687, 0.25], ["Ga", "8f", 0, 0.1843, 0.0513]], "relaxed_in": "r²SCAN", "starting_structure": "a calculated one from the Materials Project", "slab": {"atoms": 72, "thickness_A": 12.0, "surface_cell": {"a": 6.55, "b": 14.89, "gamma": 90.0}}}, "values": {"surface_energy_J_per_m2": 1.23, "work_function_eV": 4.34, "tensile_surface_stress_averaged_over_directions_N_per_m": 2.5, "outer_atoms_move_out_from_slab_middle_A": {"Ga": {"least": -0.07, "greatest": 0.21}, "Ni": -0.08, "Lu": -0.07}}, "ground_state": {"method": "r²SCAN", "program": "dft", "energy_above_hull_meV_per_atom": 0, "magnetic_order": "none"}, "run_times": {"this_property": ["The learned potential PET-OMat, first guess at the structure, which DFT may not use (12 atoms): 8 s on 4 vCPUs (Intel Xeon).", "The learned potential PET-OMat, screening and relaxations of candidate slabs, 3 runs (at most 112 atoms): from 40 s (1 face) to 5.6 min (14 faces) on 16 vCPUs (AMD EPYC), summing to 7.5 min.", "r²SCAN relaxation in a fixed cell, 4 runs (cell with vacuum, 5 steps): from 40 s (24 atoms, 54 k-points) to 1.9 min (60 atoms, 20 k-points) on 16 vCPUs (AMD EPYC), summing to 4.7 min.", "r²SCAN single point, 8 runs: from 31 s (12 atoms, 1,134 k-points) to 3.5 min (60 atoms, 48 k-points, cell with vacuum) on 16 vCPUs (AMD EPYC), summing to 10 min.", "Together these used 6.0 vCPU-hours.", "These runs were for 4 cuts of its faces together."]}}